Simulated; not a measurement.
{"formula": "La2SnO5", "space_group": "Pnma", "property": "electronic permittivity and Born charges", "method": {"name": "HSE06 perturbation theory, with the ions held, on the structure from r²SCAN", "program": "dft", "known_error": "In our tests of HSE06 on 19 crystals without moments, the electronic permittivity was typically 2% from the measured one, and at worst 35% too low."}, "notes": ["Those differ slightly, which adds to the error of any difference between the runs, and can by itself fail a check.", "The indices and the reflectance, at normal incidence, hold well below the gap and above the vibrations, and the polarisability is by Clausius and Mossotti's relation. A single permittivity is a mean over directions, and the single index and the reflectance follow from the mean electronic permittivity. The principal indices are listed lowest first, and the birefringence is their spread.", "Tensors have x along a and y in the plane of a and b, and a Born tensor is that of the atom at its site's listed position, with a row for each direction of the field. An element's sites are numbered in the structure's order.", "The structure's stability wasn't tested in HSE06.", "The values leave out spin–orbit coupling.", "The remaining notes are on the crystal's structure and ground state.", "The gap in r²SCAN is typically 20 to 30% too narrow, by our tests."], "caution": "Some of these results are doubtful; see the notes after them.", "structure": {"cell": {"a": 7.729, "b": 3.896, "c": 16.436}, "sites": [["La", "4c", 0.1204, 0.25, 0.0824], ["La", "4c", 0.1321, 0.25, 0.7445], ["Sn", "4c", 0.1185, 0.25, 0.4286], ["O", "4c", 0.2828, 0.25, 0.3295], ["O", "4c", 0.3448, 0.25, 0.4959], ["O", "4c", 0.3914, 0.25, 0.6719], ["O", "4c", 0.4137, 0.25, 0.9662], ["O", "4c", 0.4122, 0.25, 0.15]], "relaxed_in": "r²SCAN", "starting_structure": "a calculated one from the Alexandria database"}, "values": {"electronic_permittivity": 3.9, "refractive_index": 1.97, "principal_refractive_indices": [1.965, 1.966, 1.99], "birefringence": 0.025, "reflectance_below_the_gap": 0.107, "electronic_polarisability_Å3_per_formula_unit": 14.5, "electronic_permittivity_tensor": [[3.86, 0, 0], [0, 3.96, 0], [0, 0, 3.87]], "born_charges_e": [{"site": "La1", "mean": 4.06, "tensor": [[3.8, 0, 0.16], [0, 4.46, 0], [0.22, 0, 3.93]]}, {"site": "La2", "mean": 4.09, "tensor": [[3.96, 0, -0.71], [0, 4.17, 0], [-0.69, 0, 4.15]]}, {"site": "Sn", "mean": 4.19, "tensor": [[4.41, 0, 0.03], [0, 3.99, 0], [-0.02, 0, 4.18]]}, {"site": "O1", "mean": -2.4, "tensor": [[-2.17, 0, 0.51], [0, -2.41, 0], [0.54, 0, -2.63]]}, {"site": "O2", "mean": -2.49, "tensor": [[-2.54, 0, -0.12], [0, -2.54, 0], [-0.14, 0, -2.39]]}, {"site": "O3", "mean": -2.75, "tensor": [[-3.03, 0, -0.19], [0, -2.48, 0], [-0.06, 0, -2.74]]}, {"site": "O4", "mean": -2.28, "tensor": [[-1.88, 0, -0.17], [0, -2.96, 0], [-0.2, 0, -2.01]]}, {"site": "O5", "mean": -2.42, "tensor": [[-2.55, 0, 0.3], [0, -2.23, 0], [0.26, 0, -2.49]]}]}, "ground_state": {"method": "r²SCAN", "program": "dft", "energy_above_hull_meV_per_atom": 54, "magnetic_order": "none"}, "notes_on_the_results": {"notes": ["The field's k-mesh was a little too coarse. So HSE06's response is corrected by two thirds of the change that r²SCAN shows from that mesh to a converged one, since HSE06's electronic permittivity changed by about that share in our tests. Uncorrected, the mean electronic permittivity is 3.87."]}, "run_times": {"this_property": ["HSE06 single point (32 atoms, 6 k-points): 26 s on 16 vCPUs (AMD EPYC).", "HSE06 DFPT permittivity and Born charges with their ground state (32 atoms, 6 k-points): 19 min on 16 vCPUs (AMD EPYC).", "r²SCAN DFPT permittivity and Born charges with their ground state (32 atoms, 6 k-points): 92 s on 16 vCPUs (AMD EPYC).", "r²SCAN DFPT permittivity and Born charges with their ground state (32 atoms, 20 k-points, further k-points of its own for the field's response): 61 s on 16 vCPUs (AMD EPYC).", "Together these used 5.9 vCPU-hours."]}}